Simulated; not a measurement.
{"material": "amorphous SiO₂/largely crystalline HfO₂ with an oxide layer of 50% Cs and 50% Gd", "family": "dipole layers between amorphous silica and largely crystalline hafnia", "design": {"dopant": "Gd", "codopant": "Cs", "share": 50}, "added_cations_1e14_per_cm2": {"Cs": 3.63, "Gd": 3.63}, "method": "Learned potentials made this structure. NEP89 quenched the two films, and PET-MAD relaxed them, and then, with every mass set to 25 u, melted the middle of the stack at 5000 K, held it at 3200 K for 4.5 ps, cooled it to 1400 K in 9 ps and then to 100 K, and relaxed it. r²SCAN in VASP at 420 eV (PAW, Γ point, dipole correction) then relaxed it for up to 12 steps, towards 0.12 eV/Å. Atoms tagged 0 stayed where the potentials put them, and those tagged 2 moved as one body. A threshold shift is the vacuum step of a blank, which is the same stack with a layer of HfO₂, less this stack's. The learned potential is poor for open 4f shells, so it melted Y in place of Gd, and only the DFT relaxation tells the two apart. There Gd is trivalent, with its 4f electrons held in the core, so their levels are left out of the gap. Our DFT code has no PAW file of Eu, Gd or Yb with 4f in the core, so VASP calculated these cells. The undoped ones are our DFT code's.", "check_against_measurements": "This method missed its check: for six elements, differences between mean shifts were 0.32 V off, where 0.25 was allowed and predicting no change gives 0.44. That supports a large change's direction, and not its size. The other quantities are unchecked. No measured shift was compared for Cs. Measured with Gd alone, in other stacks: about −0.35 V from a cap of unknown dose, though +0.11 V without the gate's silicon overlayer (Caraveo-Frescas et al., Applied Physics Letters, 2012).", "limits": "There is no silicon channel, gate metal or fixed charge, and the layer was put at the interface by hand. The potentials have no explicit long-range electrostatics. PET-MAD's energies favour large dipoles more than r²SCAN's do, so it probably exaggerates differences between layers. The slab's free faces can set its gap. The melt's height is fixed by an assumed volume for each oxide, which the added thickness mostly repeats.", "note": "This is one small glass. Its step scatters from glass to glass by 0.6 to 1.2 V, depending on the layer, so only the mean of many is a prediction. A state's shares are of its weight inside VASP's PAW spheres, and another division would give other shares.", "zero_of_the_shifts": "The blank only adds HfO₂ to HfO₂, which should shift nothing, yet its vacuum step lies 0.26 ± 0.05 V from that of the stack with no layer, for an unknown cause. So the zero of these shifts is unsure by about that much, and those from the blank were mostly more negative than the measured ones.", "threshold_shift_of_all_cells_V": {"mean": -1.103, "standard_error": 0.09, "cells": 126, "mean_from_the_stack_with_no_layer": -0.842}, "r2SCAN": {"vacuum_step_hafnia_less_silica_eV": 0.212, "slab_gap_eV": 3.585, "highest_filled_state_shares": {"O": 0.92, "Si": 0.0, "Hf": 0.07, "Cs": 0.0, "Gd": 0.01}, "lowest_empty_state_shares": {"O": 0.51, "Si": 0.22, "Hf": 0.04, "Cs": 0.06, "Gd": 0.17}, "threshold_shift_V": -1.303, "largest_force_left_eV_per_angstrom": 0.912, "dopants": {"Cs": {"effective_coordination_number": 6.4, "oxygen_bond_angstrom": 3.231, "share_of_its_oxygens_on_Si": 0.54, "share_of_its_oxygens_on_Hf": 0.46}, "Gd": {"effective_coordination_number": 4.77, "oxygen_bond_angstrom": 2.234, "share_of_its_oxygens_on_Si": 0.2, "share_of_its_oxygens_on_Hf": 0.8}}, "Si_O_Si_bridges": 47, "oxygens_on_one_Si": 3, "O_O_bonds": 0}, "structure_from_the_learned_potentials": {"cell_angstrom": [10.5, 10.5, 30.0], "elements": "O O O Si O O Si Si O O O O O O Si O O Si Si O O O Si O O Si Si Si Si O O O Si Si O O O O O O O O O Si O Si O O O O O O Si Si Si O Si O Si O Si O O Si O Si Si O O O O O O O Hf Hf O O O Hf O O O Hf O Hf Hf O O O O Hf O Hf O O Hf O Hf O Hf O O Hf O Hf O O O O O O Hf O O O O Hf Hf Hf O O O O O Hf O Hf O O O Hf Hf Hf O O Hf O Hf O O O O O Cs Gd O Gd O O Cs O O Gd O Cs Cs O O Gd", "tags": "0101010001001100011110011111000000101000011100110011001110000000111100112121111221111222211111112111122221221222211122112221111212112112212211211111111111111111", "positions_angstrom": [[1.491, 1.993, 8.8], [2.275, 4.104, 10.207], [9.067, 2.102, 5.294], [4.682, 9.306, 11.728], [9.126, 8.83, 7.452], [2.945, 5.549, 12.249], [10.117, 4.784, 8.176], [3.852, 3.66, 6.463], [1.049, 8.034, 7.519], [4.806, 8.846, 10.168], [8.272, 7.332, 5.451], [5.706, 0.946, 8.021], [7.229, 2.149, 9.795], [0.365, 10.107, 8.965], [5.2, 6.271, 7.078], [8.322, 10.027, 5.256], [3.523, 3.583, 8.023], [0.617, 0.994, 9.75], [2.161, 4.168, 11.812], [0.581, 4.298, 12.199], [9.098, 8.924, 11.955], [2.605, 4.09, 5.551], [10.39, 8.672, 8.454], [1.277, 0.696, 11.158], [9.128, 6.075, 11.705], [8.411, 1.979, 10.921], [7.58, 9.605, 11.312], [9.743, 4.608, 11.341], [1.323, 4.971, 5.925], [8.034, 4.657, 5.648], [4.728, 7.453, 6.072], [4.507, 6.543, 8.525], [7.152, 0.854, 8.772], [3.943, 8.838, 6.368], [2.748, 7.324, 10.175], [4.949, 4.838, 6.373], [10.04, 4.681, 9.76], [9.481, 3.463, 7.472], [6.614, 1.457, 5.575], [8.233, 0.871, 7.553], [0.058, 4.29, 5.186], [7.416, 10.1, 9.74], [1.371, 9.858, 14.37], [3.894, 7.918, 9.193], [1.112, 4.947, 7.553], [1.286, 8.006, 5.906], [9.712, 1.74, 10.01], [3.881, 2.105, 10.207], [4.82, 10.1, 5.941], [6.773, 6.34, 7.339], [8.633, 3.44, 11.664], [10.0, 7.738, 9.744], [9.26, 3.594, 5.855], [5.319, 1.043, 6.431], [2.788, 2.879, 9.267], [3.902, 8.046, 12.449], [4.008, 1.806, 11.834], [9.29, 6.03, 7.536], [9.034, 8.709, 5.827], [0.013, 8.662, 5.178], [8.076, 6.075, 6.455], [2.578, 8.879, 5.517], [1.52, 6.485, 5.428], [8.101, 0.973, 5.93], [7.424, 7.878, 10.756], [2.674, 7.124, 11.806], [8.972, 7.531, 10.988], [1.249, 7.604, 12.27], [3.565, 8.89, 7.947], [4.25, 2.17, 6.035], [3.814, 0.158, 11.967], [8.126, 0.714, 11.909], [6.874, 5.45, 24.116], [5.062, 3.758, 20.619], [4.162, 5.687, 24.216], [1.318, 7.359, 19.456], [1.851, 0.283, 16.91], [0.279, 5.312, 19.449], [10.409, 7.311, 21.03], [4.278, 1.784, 24.255], [8.186, 0.335, 24.258], [5.356, 2.21, 12.571], [7.76, 4.002, 21.166], [9.027, 5.57, 20.543], [3.585, 7.949, 16.321], [6.943, 7.377, 23.429], [1.38, 3.643, 22.646], [5.24, 7.4, 24.649], [10.46, 3.567, 24.235], [6.544, 2.206, 18.651], [2.925, 5.884, 18.748], [3.871, 5.473, 20.532], [0.312, 7.218, 17.696], [9.071, 8.81, 20.314], [8.284, 1.354, 21.893], [2.399, 6.685, 21.234], [9.536, 9.157, 24.051], [0.385, 9.365, 19.706], [6.849, 4.22, 17.345], [2.927, 8.679, 19.131], [6.556, 0.031, 18.013], [8.002, 8.135, 24.822], [8.289, 6.26, 22.285], [9.152, 5.186, 23.809], [5.669, 2.033, 22.822], [4.635, 1.93, 19.863], [2.692, 2.193, 23.173], [4.872, 5.474, 22.401], [3.158, 2.574, 18.619], [2.308, 5.099, 23.652], [2.956, 0.076, 24.415], [8.461, 9.09, 22.34], [6.364, 3.955, 22.667], [0.279, 2.166, 19.168], [3.224, 9.282, 22.132], [2.281, 4.023, 20.847], [10.235, 6.846, 24.295], [4.151, 9.014, 23.885], [9.875, 5.492, 17.509], [4.491, 7.339, 17.991], [4.609, 3.734, 24.73], [5.47, 0.094, 24.375], [7.997, 3.374, 23.714], [5.818, 0.312, 20.842], [4.593, 0.195, 18.666], [1.521, 3.677, 18.92], [4.291, 0.343, 15.049], [9.363, 1.879, 23.592], [6.026, 8.606, 17.893], [0.184, 0.429, 24.203], [8.55, 4.308, 18.728], [2.839, 9.729, 15.666], [6.806, 0.194, 22.749], [4.41, 9.323, 20.511], [5.502, 5.627, 17.557], [2.855, 7.427, 24.111], [1.665, 0.297, 22.682], [4.879, 7.29, 20.122], [1.272, 6.904, 22.904], [5.776, 8.848, 22.482], [0.383, 1.85, 22.097], [10.423, 5.046, 22.185], [0.814, 8.873, 23.018], [7.143, 0.324, 16.168], [3.326, 4.656, 15.533], [5.989, 1.449, 14.642], [6.209, 9.553, 12.271], [0.714, 9.64, 12.472], [2.836, 2.849, 12.477], [3.073, 0.787, 20.775], [5.917, 4.883, 10.717], [6.164, 3.221, 15.821], [0.767, 4.196, 17.057], [8.502, 2.199, 19.885], [8.252, 5.27, 16.344], [10.09, 1.613, 15.808], [7.074, 7.807, 15.195], [8.331, 7.154, 19.522], [8.21, 10.38, 19.23], [1.837, 0.373, 18.965]]}, "structure_after_r2SCAN": {"cell_angstrom": [10.5, 10.5, 30.0], "elements": "O O O Si O O Si Si O O O O O O Si O O Si Si O O O Si O O Si Si Si Si O O O Si Si O O O O O O O O O Si O Si O O O O O O Si Si Si O Si O Si O Si O O Si O Si Si O O O O O O O Hf Hf O O O Hf O O O Hf O Hf Hf O O O O Hf O Hf O O Hf O Hf O Hf O O Hf O Hf O O O O O O Hf O O O O Hf Hf Hf O O O O O Hf O Hf O O O Hf Hf Hf O O Hf O Hf O O O O O Cs Gd O Gd O O Cs O O Gd O Cs Cs O O Gd", "tags": "0101010001001100011110011111000000101000011100110011001110000000111100112121111221111222211111112111122221221222211122112221111212112112212211211111111111111111", "positions_angstrom": [[1.491, 1.993, 8.8], [2.227, 4.159, 10.18], [9.067, 2.102, 5.294], [4.669, 9.381, 11.711], [9.126, 8.83, 7.452], [2.864, 5.658, 12.229], [10.117, 4.784, 8.176], [3.852, 3.66, 6.463], [1.049, 8.034, 7.519], [4.752, 8.904, 10.153], [8.272, 7.332, 5.451], [5.706, 0.946, 8.021], [7.273, 2.14, 9.792], [0.339, 10.12, 8.932], [5.2, 6.271, 7.078], [8.322, 10.027, 5.256], [3.523, 3.583, 8.023], [0.662, 0.965, 9.752], [2.12, 4.262, 11.79], [0.546, 4.374, 12.197], [8.993, 8.83, 11.925], [2.605, 4.09, 5.551], [10.39, 8.672, 8.454], [1.375, 0.581, 11.109], [9.058, 6.048, 11.665], [8.445, 1.948, 10.925], [7.548, 9.556, 11.261], [9.705, 4.596, 11.331], [1.323, 4.971, 5.925], [8.034, 4.657, 5.648], [4.728, 7.453, 6.072], [4.507, 6.543, 8.525], [7.152, 0.854, 8.772], [3.943, 8.838, 6.368], [2.695, 7.382, 10.186], [4.949, 4.838, 6.373], [9.999, 4.667, 9.751], [9.481, 3.463, 7.472], [6.614, 1.457, 5.575], [8.233, 0.871, 7.553], [0.058, 4.29, 5.186], [7.382, 10.076, 9.7], [0.782, 10.458, 14.435], [3.871, 7.922, 9.204], [1.112, 4.947, 7.553], [1.286, 8.006, 5.906], [9.787, 1.749, 10.067], [3.897, 2.195, 10.24], [4.82, 10.1, 5.941], [6.773, 6.34, 7.339], [8.638, 3.404, 11.682], [9.994, 7.728, 9.732], [9.26, 3.594, 5.855], [5.319, 1.043, 6.431], [2.777, 2.913, 9.282], [3.885, 8.133, 12.437], [4.004, 1.939, 11.881], [9.29, 6.03, 7.536], [9.034, 8.709, 5.827], [0.013, 8.662, 5.178], [8.076, 6.075, 6.455], [2.578, 8.879, 5.517], [1.52, 6.485, 5.428], [8.101, 0.973, 5.93], [7.376, 7.834, 10.62], [2.614, 7.251, 11.831], [8.909, 7.488, 10.927], [1.257, 7.806, 12.41], [3.565, 8.89, 7.947], [4.25, 2.17, 6.035], [3.929, 0.29, 12.022], [8.192, 0.634, 11.842], [5.851, 7.022, 24.252], [4.032, 5.266, 20.846], [3.139, 7.259, 24.352], [0.342, 8.871, 19.609], [0.842, 1.623, 16.884], [-0.688, 6.861, 19.591], [9.414, 8.867, 21.188], [3.255, 3.356, 24.391], [7.163, 1.907, 24.394], [5.273, 2.509, 12.673], [6.755, 5.595, 21.319], [8.043, 7.134, 20.696], [2.929, 9.365, 16.542], [5.92, 8.949, 23.565], [0.356, 5.215, 22.782], [4.217, 8.972, 24.784], [9.436, 5.139, 24.371], [5.653, 3.79, 18.801], [2.001, 7.413, 18.917], [2.819, 6.932, 20.753], [-0.55, 8.711, 17.806], [8.114, 10.346, 20.472], [7.234, 2.929, 22.064], [1.366, 8.206, 21.383], [8.513, 10.729, 24.187], [-0.587, 10.852, 19.781], [5.91, 5.661, 17.566], [1.997, 10.15, 19.307], [5.487, 1.677, 18.452], [6.979, 9.707, 24.958], [7.266, 7.832, 22.42], [8.129, 6.759, 23.945], [4.646, 3.606, 22.958], [3.427, 3.457, 20.188], [1.669, 3.766, 23.309], [3.849, 7.046, 22.537], [2.175, 4.189, 18.741], [1.284, 6.672, 23.788], [1.933, 1.648, 24.551], [7.438, 10.663, 22.476], [5.341, 5.528, 22.803], [-0.676, 3.644, 19.221], [2.25, 10.902, 22.241], [1.235, 5.535, 20.977], [9.212, 8.419, 24.431], [3.128, 10.586, 24.021], [8.916, 7.033, 17.668], [3.587, 8.746, 18.298], [3.586, 5.306, 24.866], [4.447, 1.667, 24.511], [6.974, 4.946, 23.85], [4.756, 1.871, 20.935], [3.447, 1.89, 18.834], [0.511, 5.19, 19.042], [3.342, 1.631, 15.071], [8.34, 3.451, 23.728], [4.852, 10.268, 18.691], [-0.839, 2.001, 24.338], [7.611, 5.864, 18.904], [2.001, 10.991, 15.851], [5.783, 1.766, 22.885], [3.522, 10.7, 20.644], [4.656, 7.137, 17.796], [1.832, 8.999, 24.247], [0.642, 1.87, 22.818], [3.88, 8.677, 20.415], [0.248, 8.476, 23.04], [4.753, 10.42, 22.618], [-0.677, 3.451, 22.236], [9.398, 6.606, 22.316], [-0.21, 10.445, 23.154], [6.025, 1.726, 16.567], [2.367, 6.312, 15.734], [5.056, 2.81, 14.955], [6.206, 9.524, 12.221], [0.423, 9.82, 12.575], [2.75, 2.92, 12.426], [1.839, 2.507, 20.984], [5.946, 4.946, 10.808], [5.179, 4.704, 16.02], [-0.216, 5.725, 17.191], [7.598, 3.76, 20.078], [7.302, 6.717, 16.517], [9.074, 3.0, 16.027], [6.159, 9.291, 15.566], [7.407, 8.719, 19.619], [7.236, 11.94, 19.502], [0.908, 1.842, 18.999]]}, "run_times": ["melt and quench of 2 cells with the learned potential PET-MAD, 64 runs (160 atoms): 2,176 to 5,678 s each on 4 vCPUs (AMD EPYC, Intel Xeon).", "r²SCAN relaxation in VASP, 126 runs (160 atoms): 1,190 to 7,216 s each on 16 vCPUs (AMD EPYC, Intel Xeon).", "HSE06 single point in VASP, 4 runs (160 atoms): 1,273 to 1,780 s each on 16 vCPUs (AMD EPYC, Intel Xeon)."]}